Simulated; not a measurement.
{"formula": "Hf2Rh5Au", "space_group": "Pbam", "property": "relaxed structure and formation energy", "method": {"name": "r²SCAN", "program": "our DFT code", "known_error": "On alloys and other crystals with few anions or none in our tests, it missed measured formation enthalpies by 0.05 eV per atom and volumes by 1.5% on average. Its competing phases and elements may have used any of our builds. Put on one zero, their energies agreed within 0.13 meV per atom in nine of ten, but about one magnetic run in fifty ended in another state."}, "notes": ["A learned potential took the relaxation's first steps, and DFT finished it. No distortion of lower symmetry was looked for, except any that an order of spins or orbitals brings, so the crystal may be unstable against one.", "The values with spin–orbit coupling rest on a further run, with no atom moved. All the others leave it out. In our tests on six compounds, our DFT code and VASP differed by 0.01 eV per atom on average in the coupling's effect on the formation energy.", "The hull is built from a list of measured and predicted phases of these elements, in the same method. Most of those were relaxed by a learned potential and then loosely by DFT, which in a few left the potential's cell as it was.", "In our tests the cohesive energies of 22 transition metals missed by 0.4 eV per atom on average, and a compound carries its elements' errors in proportion.", "The states at the Fermi level are averaged over about 0.1 eV.", "A label such as Rh1 counts that element's sites, in the structure's order.", "The formation energy is relative to hcp Hf, fcc Rh and fcc Au.", "Our list of phases has no other structure of this formula, so none was compared."], "values": {"formation_energy_eV_per_atom": -0.77, "energy_above_hull_meV_per_atom": 0, "cohesive_energy_eV_per_atom": 6.19, "band_gap_eV": 0.0, "states_at_fermi_level_per_eV_per_atom": 0.69, "unenhanced_sommerfeld_coefficient_mJ_per_K2_per_mol_of_atoms": 1.63, "density_g_per_cm3": 14.41, "volume_Å3_per_atom": 15.39, "magnetic_order": "none", "formation_energy_with_spin_orbit_eV_per_atom": -0.781, "band_gap_with_spin_orbit_eV": 0.0, "states_at_fermi_level_with_spin_orbit_per_eV_per_atom": 0.69, "dimensions_of_bonding": 3, "is_polar": false, "nearest_neighbours_Å": {"Hf–Rh": 2.71, "Rh–Rh": 2.75, "Rh–Au": 2.78}, "neighbours": {"Hf": "10 Rh at 2.71 to 2.85 Å and 2 Au at 2.88 Å [cuboctahedron]", "Rh1": "6 Rh (2 at 2.75 and 4 at 2.82 Å), 4 Hf at 2.78 Å and 2 Au at 2.78 Å [cuboctahedron]", "Rh2": "4 Hf at 2.71 to 2.85 Å, 6 Rh (2 at 2.77 and 4 at 2.82 Å) and 2 Au at 2.78 Å [cuboctahedron]", "Rh3": "4 Hf (2 at 2.74 and 2 at 2.80 Å), 7 Rh at 2.75 to 2.82 Å and 1 Au at 2.81 Å [cuboctahedron]", "Au": "8 Rh (6 at 2.78 and 2 at 2.81 Å) and 4 Hf at 2.88 Å [cuboctahedron]"}, "shortest_distances_of_other_pairs_Å": {"Hf–Hf": 3.85, "Au–Au": 3.98}, "lowest_mixture_of_other_formulas": [{"formula": "HfRh3", "space_group": "Pm-3m", "share_of_atoms": 0.5, "formation_energy_eV_per_atom": -0.779, "structure_is_from": "the Materials Project"}, {"formula": "HfRh2Au", "space_group": "P4/mmm", "share_of_atoms": 0.5, "formation_energy_eV_per_atom": -0.753, "structure_is_from": "Alexandria"}], "energy_above_that_mixture_meV_per_atom": -4}, "structure": {"cell": {"a": 5.56, "b": 11.125, "c": 3.982}, "sites": [["Hf", "4g", 0.2315, 0.1304, 0], ["Rh", "2b", 0, 0, 0.5], ["Rh", "4g", 0.2422, 0.3742, 0], ["Rh", "4h", 0.012, 0.7525, 0.5], ["Au", "2d", 0, 0.5, 0.5]], "relaxed_in": "r²SCAN", "before_relaxation": {"source": "a guess, made by putting other elements into another crystal's structure, and relaxing or resizing it with learned potentials", "space_group": "Pbam", "cell": {"a": 5.558, "b": 11.11, "c": 3.995}, "sites": [["Hf", "4g", 0.2251, 0.1314, 0], ["Rh", "2b", 0, 0, 0.5], ["Rh", "4g", 0.2377, 0.3743, 0], ["Rh", "4h", 0.0197, 0.7522, 0.5], ["Au", "2d", 0, 0.5, 0.5]]}}, "notes_on_the_results": {"notes": ["The relaxed crystal is itself among the listed phases, one built by analogy with a form of Hf₂Rh₅Ga.", "No lower state came from starting with parallel or opposed spins."]}, "run_times": {"relaxation_and_ground_state": ["The learned potential PET-MAD, first guess at the structure, which DFT may not use (16 atoms): 12 s on 4 vCPUs (Intel Xeon).", "Our DFT code, r²SCAN single point, 2 runs (16 atoms): 30 s (140 k-points, light settings) and 65 s (32 k-points, spin-polarised) on 4 vCPUs (Intel Xeon).", "Our DFT code, r²SCAN single point, 11 runs (16 atoms): from 9 s to 29 s (both of those: 140 k-points, spin-polarised, light settings) on 16 vCPUs, summing to 3.2 min.", "Our DFT code, r²SCAN relaxation, 2 runs (16 atoms): 22 s (378 k-points, 4 steps) and 54 s (180 k-points, 5 steps) on 16 vCPUs.", "Our DFT code, r²SCAN single point with band energies (16 atoms, 180 k-points, bands at 179 k-points): 31 s on 16 vCPUs (Intel Xeon).", "Our DFT code, r²SCAN single point with density of states (16 atoms, 108 k-points, 864-point k-mesh for the density of states): 16 s on 16 vCPUs (AMD EPYC).", "Our DFT code, r²SCAN+SOC single point with density of states (16 atoms, 108 k-points, 864-point k-mesh for the density of states): 80 s on 16 vCPUs (Intel Xeon).", "Together these used 1.9 vCPU-hours."]}}